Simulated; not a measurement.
{"formula": "Na2Cm2Ti3O10", "space_group": "I4/mmm", "property": "band gap", "method": {"name": "HSE06, without phonons or spin–orbit coupling, but for the values that name the coupling", "program": "dft", "known_error": "We have no test on such magnets, and in our tests on four magnetic dioxides of actinides HSE06 missed the measured gap by 0.3 eV on average."}, "notes": ["Whether the gap is direct is judged in the zone of the magnetic cell, which is twice as large as the crystal's primitive cell and folds its bands.", "That is with the moments along c, and is only an estimate, since a magnet's band edges may be other states in the two methods.", "The remaining notes are on the crystal's structure and ground state.", "Nearly all the compounds of Cm from which the hull is built are copies of like elements' compounds, so a missing competing phase is likelier than usual.", "r²SCAN can choose the wrong magnetic order, or give one to a crystal that really has none."], "caution": "The crystal's structure or ground state is in some doubt; see the notes after the results.", "structure": {"cell": {"a": 3.814, "c": 28.447}, "sites": [["Na", "4e", 0, 0, 0.2881], ["Cm", "4e", 0, 0, 0.4246], ["Ti", "2a", 0, 0, 0], ["Ti", "4e", 0, 0, 0.147], ["O", "4c", 0, 0.5, 0], ["O", "4e", 0, 0, 0.0676], ["O", "4e", 0, 0, 0.2082], ["O", "8g", 0, 0.5, 0.132]], "relaxed_in": "r²SCAN", "starting_structure": "a guess, made by putting other elements into another crystal's structure, with its cell estimated from like compounds, by learned potentials and a fit to DFT's volumes"}, "values": {"band_gap_eV": 3.53, "gap_type": "direct", "least_direct_gap_eV": 3.53, "band_gap_with_spin_orbit_eV": 3.31}, "ground_state": {"method": "r²SCAN", "program": "dft", "energy_above_hull_meV_per_atom": 37, "band_gap_eV": 2.37, "band_gap_with_spin_orbit_eV": 2.15, "magnetic_order": "antiferromagnetic"}, "notes_on_the_results": {"notes": ["The gap with spin–orbit coupling is HSE06's, less the 0.22 eV that the coupling takes from the gap in r²SCAN on this structure.", "The remaining notes are on the crystal's structure and ground state.", "The ground state's band edges weren't searched for again with spin–orbit coupling, so its gap with that may be too wide."]}, "run_times": {"this_property": ["HSE06 single point with band energies (34 atoms, 20 k-points, bands at 4 k-points, spin-polarised): 13 min on 16 vCPUs (Intel Xeon)."]}}